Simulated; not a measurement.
{"formula": "Sr2CoN", "space_group": "P4/mmm", "property": "magnetocrystalline anisotropy and orbital moments", "method": {"name": "r²SCAN with spin–orbit coupling, in the projected form, by second variation, summed by tetrahedra", "program": "dft", "known_error": "On 20 ferromagnetic metals in our tests, given their measured structures and orders, it had the measured easy direction for 16 and the anisotropy constant within a factor of two for 10, but another order can reverse its sign. r²SCAN has no unique form for spins that can tilt. On 60 random magnets with small cells, in the DFT code but with smearing, older PAW data and coarser k-meshes, the spin–orbit part in its multicollinear form, which we trust less, differed from the projected form's by a median of 21%, and had the other sign for 6. In the projected form, second variation came within 10% of self-consistent runs for 56 of the 58 of those that had both."}, "notes": ["The anisotropy is for 0 K, and includes the dipolar energy. We haven't tested the orbital moments against measurements.", "The remaining notes are on the crystal's structure and ground state.", "Without a U, r²SCAN+rVV10 may turn an insulating nitride with moments into a metal: in our tests HSE06 opened a gap of over 0.3 eV in 12 of 40 such metals.", "r²SCAN+rVV10 can give a metal moments that are too large, or that the real one lacks, and can choose the wrong order.", "r²SCAN puts the magnetic metals Cr, Fe and Co too low in energy beside many of their compounds, so this crystal's energy above the hull may be too high."], "values": {"anisotropy_constant_MJ_per_m3": 0.12, "anisotropy_energy_meV_per_magnetic_atom": 0.074, "easy_axis": "a", "hard_axis": "c", "direction_is_clear_of_the_k_point_error": true, "orbital_moments_μB": {"spins along a": {"Co": 0.062}, "spins along b": {"Co": 0.062}}}, "structure": {"cell": {"a": 5.308, "c": 3.552}, "sites": [["Sr", "2e", 0, 0.5, 0.5], ["Co", "1a", 0, 0, 0], ["N", "1b", 0, 0, 0.5]], "relaxed_in": "r²SCAN+rVV10", "starting_structure": "a calculated one from the Alexandria database"}, "ground_state": {"method": "r²SCAN+rVV10", "program": "dft", "energy_above_hull_meV_per_atom": 103, "magnetic_order": "antiferromagnetic"}, "notes_on_the_results": {"notes": ["In the calculated order, spins are opposed in all of the Co–Co pairs at 3.55 Å. The real crystal's pattern can be another.", "Spin–orbit coupling is added to the collinear state by second variation. In r²SCAN the spin moments within atomic spheres are Co ±1.23 μB.", "The easiest direction is a. Spins along b cost 0.074 meV per magnetic atom more, and along c, the hardest, 0.368. The barrier between the first two is K = 0.119 MJ/m³, to within about 0.010 from the k-points and how they are summed. The order has less symmetry than the crystal, and this is for the domain whose spins are reversed by the shortest step along b and kept by that along a.", "In meV per magnetic atom, the energy along b less that along a is made of +0.070 from spin–orbit coupling in second variation with smearing, +0.003 from removing the smearing and +0.002 from the dipolar fields between the atoms (without a sample's shape). Half the change in each element's spin–orbit energy is Sr +0.017, Co +0.052, N +0.000. That splits what two elements cause together equally between them, and would add up to the first part if second order were exact.", "Orbital moments are means over a site's atoms, projected on orthogonalised (Löwdin) atomic orbitals, in second variation, and positive where parallel to the atom's spin.", "The dipolar part is summed over the spin density of the run without spin–orbit coupling. It leaves out each atom's field on itself, taking an atom to be all the points that lie nearest to it.", "In its projected form, r²SCAN sees the spin density only along the direction that is being tested, so a tilt of the spins away from that direction has no exchange field.", "The finest k-mesh has 1,728 points. The directions' energies are summed on it by tetrahedra, which have no smearing but converge more slowly with the k-mesh. The density, the spin and orbital moments and the elements' shares have a Gaussian smearing of 0.1 eV. The PAW data and the cutoff, of 561 eV, are the defaults of the DFT code."]}, "run_times": {"this_property": ["r²SCAN single point (8 atoms, 216 k-points, spin-polarised): 17 s on 4 vCPUs (Intel Xeon).", "NumPy and SciPy, dipolar sum over the spin density: 3 s on 4 vCPUs (Intel Xeon).", "r²SCAN single point with force-theorem magnetic anisotropy, continued from the converged state (8 atoms, 216 k-points, 1,728-point k-mesh for the non-self-consistent bands, spin-polarised): 3.7 min on 4 vCPUs (Intel Xeon).", "Together these used 16 vCPU-minutes."]}}